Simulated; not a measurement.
{"formula": "YMg2Ga", "space_group": "P4/mmm", "property": "optical response and colour of a metal", "method": {"name": "r²SCAN", "program": "dft", "known_error": "In our tests on 21 metals, its reflectance near 633 nm missed the measured one by 4 percentage points in the median, but by 19 to 28 in copper, TiN and AuAl₂, and in an earlier test by 38 in VN."}, "notes": ["The spectrum is that of independent particles, without local fields or spin–orbit coupling. The free electrons' damping isn't calculated, but taken as 0.1 eV. The transitions between bands are smeared by 0.1 eV, and their lifetimes, which would smooth peaks and dips, are left out.", "A reflectance is a flat surface's at normal incidence, and the colour is that of its mirror reflection in daylight. They and ε are means over polarisations. The film is free-standing and has that mean ε, and the sunlight is AM1.5G. The sphere is far smaller than the wavelength, and a value for a range is a mean over photon energy. The dip is the lowest clear local minimum from 390 to 750 nm, and its place is only rough.", "The lowest plasmon is taken as the first energy at which ε₁ rises through zero with an ε₂ under 2, or under 5 if that zero is sharp. The strongest peak of energy loss can lie far higher. Over 8 eV ε₁ often grazes zero, so the plasmon can be many eV wide, and another zero could have counted. Its energy hasn't been tested against measurement."], "values": {"unscreened_plasma_energy_of_free_electrons_eV": 4.9, "least_unscreened_plasma_energy_over_polarisations_eV": 4.17, "polarisation_of_plasmon_and_onset": "across c", "lowest_plasmon_eV": 12.85, "interband_onset_eV": null, "reflectance_percent": {"450 nm": 59, "550 nm": 61, "633 nm": 56, "650 nm": 56}, "permittivity_at_633_nm": {"ε1": 3.6, "ε2": 20}, "dip_in_reflectance": {"wavelength_nm": 640, "reflectance_percent": 56}, "interband_ε2": {"0.5 eV": 51, "0.75 eV": 36, "1 eV": 23, "1.25 eV": 18, "1.5 eV": 16, "2 eV": 21, "3 eV": 10, "5 eV": 7.2}, "colour_CIELAB": {"L*": 82, "a*": -3, "b*": 1, "C*": 4}, "sunlight_absorbed_by_an_opaque_piece_percent": 38, "daylight_through_a_10_nm_film_percent": 20, "width_of_hyperbolic_range_eV": 0.0, "absorption_of_a_small_sphere_in_water_um2_per_um3": {"400 to 700 nm": 18, "700 to 1350 nm": 5.9}, "mean_interband_ε2_from_800_to_2500_nm": 26}, "structure": {"cell": {"a": 4.342, "c": 4.737}, "sites": [["Y", "1a", 0, 0, 0], ["Mg", "2e", 0, 0.5, 0.5], ["Ga", "1c", 0.5, 0.5, 0]], "relaxed_in": "r²SCAN", "starting_structure": "a calculated one from the Alexandria database"}, "ground_state": {"method": "r²SCAN", "program": "dft", "energy_above_hull_meV_per_atom": 114, "magnetic_order": "none"}, "notes_on_the_results": {"notes": ["The free electrons' plasma energy is 4.90 eV (5.2 across c and 4.2 along c). The plasmon is given for light polarised across c, where the crystal conducts best. With the transitions between bands, the lowest plasmon lies at 12.85 eV, where that polarisation's ε₁ rises through zero and ε₂, with the free electrons' part, is 0.12.", "Up to 8 eV, the mean ε₂ of the transitions between bands has a local peak of 24 at 2.2 eV. For light polarised across c, the ε₂ of the transitions between bands is already over 1 at 0.3 eV, the lowest energy that is looked at, so no onset is given. A clear window, in which it stays under 1 just above the plasmon, is looked for only where the plasmon lies under 5 eV.", "At 633 nm, by axis, ε is −4.6 + 16i across c and 20 + 29i along c.", "The absorption of a small sphere of it in water has no strong, clear peak between 0.5 and 5 eV, but rises to 76 μm² per μm³ by 5 eV. The sphere's plasmon needs ε₁ near −3.5 and a small ε₂.", "From 1.05 eV to 2.25 eV, ε₁ is negative for one polarisation and positive for another. But to count as hyperbolic it has to be larger in size than ε₂ in both, and no such range is 0.05 eV wide. Within that stretch it comes nearest at 1.38 eV, where ε is −13 + 19i across c and 8.5 + 12i along c."]}, "run_times": {"this_property": ["r²SCAN single point with independent-particle optics (4 atoms, 640 k-points, 320-point k-mesh for the optics, 55 bands, k·p interpolation between the k-points): 37 s on 4 vCPUs (Intel Xeon)."]}}